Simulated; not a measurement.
{"material": "amorphous Ta₅₀Zr₅₀ oxide", "family": "amorphous high-κ oxides", "design": {"base": "Zr", "second": "Ta", "second_percent": 50, "third": null, "third_percent": 0, "fourth": null, "fourth_percent": 0, "nitrogen": 0}, "nominal_atomic_percent": {"O": 69.23, "Ta": 15.38, "Zr": 15.38}, "method": "One cell of this glass, which learned potentials quenched from the melt and DFT then relaxed. One cell's values scatter about the glass's. Springs kept the hot anions from pairing. So fast a quench leaves more disorder than a real glass has, and the composition may really crystallise or unmix. VASP then calculated the cells in r²SCAN+rVV10 at one k-point, without spin. A cell counts as relaxed if no force is over 0.15 eV/Å. A learned potential proposes how the ions follow a strain or a field, and directions in which it slides are pinned. That can leave one cell's modulus a fifth too high. The moduli are Voigt's averages, an upper bound. Neighbours are counted within 1.32 times the cation's usual distance to its three nearest anions, and their means are over the cations. The mean bond length averages each kind of bond's median. The formation energy is from the elements' crystals and molecules, whose runs had their own cutoff and k-meshes, with no correction. The electrons' responses are plain r²SCAN's. The spectrum is of independent electrons on a finer mesh, with the empty bands raised by HSE06's shift. Tauc's line is fitted where α is 30,000 to 200,000 per cm, and no gap is given where it ends well below the cells' lowest transitions. The index is at 633 nm, from ε∞ in a finite field, with that spectrum's dispersion.", "check_against_measurements": {"summary": "Against measurements on dense films and bulk glasses of oxides and oxynitrides, this method's mean error, and its root-mean-square error in a change, were: density 1% low and 5% (45 cases); Young's modulus 18% low and 21% (29 cases); index 1% high and 3% (34 cases); dielectric constant κ 3% low and 37% (76 cases); Tauc gap 13% low and 23% (31 cases, and 1 with no value). Over amorphous materials of all sorts, they were 1% high and 2% for 50 bond lengths, and 1% high and 13% for 53 coordination numbers. No formation energy or thermal conductivity was compared.", "properties": {"density": {"bar": "met", "least_change_taken_as_resolved": "12%"}, "Young's modulus": {"bar": "missed, with an error in a change of 21% (23% among films), against a bar of 11% and 64% for predicting no change", "least_change_taken_as_resolved": "26%"}, "refractive index": {"bar": "missed, with an error in a change of 4.1% among films, against a bar of 3.5% and 19% for predicting no change", "least_change_taken_as_resolved": "7%"}, "dielectric constant κ": {"bar": "missed, with an error in a change of 37% (45% among films), against a bar of 15% and 90% for predicting no change", "least_change_taken_as_resolved": "57%"}, "Tauc gap": {"bar": "missed, with an error in a change of 23%, against a bar of 9% and 39% for predicting no change", "least_change_taken_as_resolved": "26%"}, "mean bond length": {"bar": "missed, with an error in a change of 2.7% among films, against a bar of 2% and 22% for predicting no change", "least_change_taken_as_resolved": "4%"}, "mean coordination number": {"bar": "missed, with an error in a change of 13% (15% among films), against a bar of 10% and 69% for predicting no change", "least_change_taken_as_resolved": "17%"}}}, "known_limit": "In the comparison with measurements, five of nine films with much La or Zr had a calculated κ of 1.6 to 1.8 times the measured one, though two of LaLuO₃ had a third too little. So a rise in κ that comes from adding either may not be real.", "atoms_in_the_cell": {"O": 72, "Ta": 16, "Zr": 16}, "density_g_per_cm3": 6.866, "youngs_modulus_gpa": 119.844, "mean_coordination": 6.062, "mean_bond_length_angstrom": 2.051, "formation_energy_ev_per_atom": -3.323, "static_dielectric_constant": 22.68, "refractive_index": 2.177, "tauc_gap_ev": 4.835, "bulk_modulus_gpa": 107.64, "shear_modulus_gpa": 45.588, "electronic_dielectric_constant": 4.554, "hse06_gap_between_levels_at_gamma_ev": 4.801, "failures": [], "structure_from_the_learned_potential": {"cubic_cell_side_angstrom": 11.042, "positions_angstrom": {"O": [[8.304, 7.542, 3.137], [6.689, 4.549, 6.263], [11.024, 2.127, 8.366], [8.975, 10.976, 8.401], [10.29, 9.242, 2.688], [1.376, 5.581, 5.055], [9.677, 3.655, 9.769], [7.229, 9.483, 9.554], [0.693, 1.228, 3.486], [4.061, 3.091, 10.944], [5.078, 4.807, 1.446], [1.951, 10.871, 7.463], [0.11, 7.857, 0.526], [2.62, 1.593, 5.33], [5.883, 0.707, 9.729], [9.889, 3.568, 3.859], [4.261, 5.633, 5.067], [7.647, 2.154, 8.049], [1.274, 3.897, 3.054], [6.941, 9.959, 3.848], [5.698, 7.82, 4.864], [6.118, 1.747, 0.974], [2.395, 2.624, 8.263], [6.612, 0.61, 5.896], [7.557, 4.232, 0.211], [2.398, 8.86, 10.795], [2.851, 5.108, 7.044], [2.508, 5.253, 9.975], [0.715, 3.03, 5.74], [3.908, 9.1, 8.423], [2.518, 6.828, 1.191], [1.699, 7.551, 8.68], [7.396, 2.893, 3.146], [9.393, 7.754, 8.657], [7.876, 0.409, 1.887], [9.089, 9.839, 0.246], [4.791, 0.97, 7.615], [9.184, 9.31, 5.206], [6.763, 5.389, 3.652], [8.599, 7.059, 0.409], [7.999, 7.325, 6.23], [6.534, 6.233, 9.734], [5.318, 9.445, 0.508], [3.115, 9.701, 2.349], [10.024, 2.228, 1.65], [4.363, 7.205, 10.485], [1.211, 9.909, 4.593], [2.981, 0.35, 9.914], [11.039, 7.637, 6.248], [9.576, 5.469, 5.272], [0.007, 5.719, 10.28], [8.493, 1.3, 10.634], [3.951, 10.404, 5.125], [0.258, 9.825, 9.334], [4.364, 3.279, 6.048], [2.836, 1.637, 2.141], [10.787, 0.715, 6.225], [1.179, 3.108, 0.026], [0.168, 5.435, 7.651], [0.038, 7.151, 3.566], [9.378, 0.505, 3.784], [3.928, 3.947, 3.396], [6.133, 9.317, 7.273], [4.737, 7.335, 2.446], [0.662, 0.459, 0.946], [5.08, 6.826, 7.496], [5.22, 1.418, 3.638], [10.148, 5.532, 2.059], [8.538, 5.289, 8.095], [8.507, 2.244, 5.403], [4.938, 4.094, 8.666], [2.683, 7.877, 6.088]], "Ta": [[5.008, 4.978, 6.925], [11.023, 5.12, 3.751], [10.343, 1.841, 4.788], [5.01, 5.667, 3.284], [0.963, 2.191, 1.607], [3.786, 8.407, 1.171], [9.498, 9.461, 9.457], [2.315, 9.857, 9.119], [9.15, 1.968, 9.007], [9.815, 7.409, 1.774], [1.326, 1.537, 7.015], [1.535, 6.902, 10.602], [1.656, 6.585, 6.969], [10.841, 8.748, 4.617], [9.438, 6.476, 7.046], [7.507, 8.357, 4.581]], "Zr": [[7.992, 4.147, 4.758], [2.651, 3.948, 5.036], [8.011, 2.636, 1.223], [8.525, 5.531, 10.131], [4.666, 5.149, 10.473], [6.798, 10.799, 0.212], [7.334, 0.884, 3.993], [5.727, 8.014, 9.121], [4.598, 2.666, 1.889], [4.692, 1.293, 5.643], [9.917, 11.014, 1.798], [2.548, 0.055, 3.682], [0.761, 4.048, 9.326], [4.099, 1.928, 9.301], [6.73, 0.102, 7.935], [4.489, 8.711, 6.171]]}}, "structure_relaxed_by_dft": {"cubic_cell_side_angstrom": 11.002, "positions_angstrom": {"O": [[8.246, 7.547, 3.1], [6.65, 4.536, 6.226], [10.969, 2.178, 8.299], [8.962, 10.961, 8.337], [10.254, 9.206, 2.684], [1.368, 5.566, 5.031], [9.621, 3.624, 9.822], [7.254, 9.477, 9.514], [0.692, 1.219, 3.467], [4.087, 3.084, 10.937], [5.064, 4.823, 1.485], [1.959, 10.821, 7.42], [0.136, 7.812, 0.53], [2.605, 1.591, 5.308], [5.868, 0.7, 9.693], [9.839, 3.542, 3.815], [4.234, 5.605, 5.089], [7.595, 2.181, 8.025], [1.266, 3.872, 3.008], [6.844, 9.912, 3.821], [5.627, 7.748, 4.84], [6.106, 1.692, 0.972], [2.388, 2.593, 8.247], [6.603, 0.596, 5.873], [7.412, 4.192, 0.185], [2.373, 8.838, 10.761], [2.822, 5.079, 7.052], [2.514, 5.199, 9.952], [0.711, 3.026, 5.71], [3.89, 9.081, 8.396], [2.509, 6.814, 1.241], [1.689, 7.51, 8.639], [7.336, 2.885, 3.097], [9.368, 7.72, 8.601], [7.877, 0.4, 1.874], [9.118, 9.775, 0.255], [4.771, 0.92, 7.596], [9.104, 9.302, 5.189], [6.759, 5.403, 3.64], [8.554, 7.043, 0.399], [7.957, 7.274, 6.184], [6.487, 6.25, 9.743], [5.306, 9.33, 0.35], [3.146, 9.688, 2.325], [10.011, 2.218, 1.625], [4.256, 7.144, 10.429], [1.208, 9.873, 4.576], [2.977, 0.373, 9.895], [10.968, 7.619, 6.237], [9.551, 5.426, 5.254], [0.026, 5.705, 10.218], [8.45, 1.255, 10.578], [3.932, 10.368, 5.121], [0.263, 9.799, 9.284], [4.324, 3.252, 6.074], [2.861, 1.655, 2.149], [10.748, 0.704, 6.21], [1.19, 3.09, 0.007], [0.14, 5.399, 7.594], [0.011, 7.123, 3.562], [9.352, 0.489, 3.764], [3.922, 3.963, 3.406], [6.133, 9.255, 7.254], [4.798, 7.354, 2.401], [0.718, 0.451, 0.954], [5.049, 6.806, 7.514], [5.196, 1.41, 3.638], [10.099, 5.51, 2.029], [8.483, 5.242, 8.091], [8.468, 2.234, 5.375], [4.941, 4.053, 8.651], [2.657, 7.851, 6.031]], "Ta": [[4.98, 4.975, 6.924], [10.97, 5.103, 3.726], [10.301, 1.83, 4.769], [5.001, 5.702, 3.301], [1.0, 2.214, 1.61], [3.774, 8.368, 1.151], [9.451, 9.429, 9.406], [2.291, 9.849, 9.099], [9.114, 1.977, 8.958], [9.784, 7.4, 1.76], [1.34, 1.534, 6.979], [1.572, 6.86, 10.558], [1.631, 6.564, 6.924], [10.773, 8.736, 4.605], [9.395, 6.43, 7.031], [7.444, 8.317, 4.564]], "Zr": [[7.956, 4.128, 4.723], [2.649, 3.937, 5.025], [8.008, 2.613, 1.187], [8.449, 5.494, 10.117], [4.698, 5.12, 10.465], [6.783, 10.754, 0.219], [7.304, 0.862, 3.958], [5.671, 8.041, 9.155], [4.633, 2.677, 1.917], [4.678, 1.287, 5.645], [9.936, 10.982, 1.78], [2.549, 0.056, 3.664], [0.773, 4.038, 9.284], [4.13, 1.937, 9.279], [6.726, 0.1, 7.892], [4.451, 8.683, 6.176]]}}, "run_times": ["melt and quench on the learned potential PET-MAD-S 1.6 (with VASP's single points, to correct its pressure), 6 runs (104 atoms): 6,537 to 24,357 s each on 4 vCPUs (AMD EPYC).", "r²SCAN+rVV10 relaxation in VASP, 6 runs (104 atoms): 391 to 709 s each on 16 vCPUs (AMD EPYC, Intel Xeon).", "r²SCAN response to a field in VASP, 4 runs (104 atoms): 1,030 to 4,648 s each on 16 vCPUs (AMD EPYC, Intel Xeon).", "r²SCAN+rVV10 force constants in VASP, 4 runs (104 atoms): 431 to 906 s each on 16 vCPUs (AMD EPYC, Intel Xeon).", "r²SCAN+rVV10 elastic constants in VASP, 6 runs (104 atoms): 787 to 1,192 s each on 16 vCPUs (AMD EPYC, Intel Xeon).", "HSE06 levels in VASP, 4 runs (104 atoms): 177 to 337 s each on 16 vCPUs (AMD EPYC, Intel Xeon).", "r²SCAN optical spectrum in VASP, 4 runs (104 atoms): 842 to 1,253 s each on 16 vCPUs (AMD EPYC)."]}